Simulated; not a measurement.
{"formula": "Ag2CrF5", "space_group": "Immm", "property": "lattice thermal conductivity", "of": {"temperature_K": 300}, "method": {"name": "the phonons' Boltzmann equation with three-phonon, four-phonon and isotope scattering but none by spins, and wave-like tunnelling between branches, on forces from r²SCAN+U", "program": "The DFT code, phono3py 4.13 and FourPhonon 1.3, with our own scripts for the force constants", "known_error": "In our tests near 300 K, some in PBEsol, crystals that were too anharmonic for this method or had imaginary modes came out at 0.3 to 4 times the measured value."}, "notes": ["The crystal is taken as perfectly ordered, and any mixing of its elements on one kind of site, as in a solid solution, would usually lower the conductivity, and greatly if their masses differ widely.", "An element's sites are numbered in the order in which the structure lists them.", "Wavevectors q are in the reciprocal axes of the conventional cell.", "The remaining notes are on the crystal's structure and ground state.", "In our tests on five chlorides and bromides, the gap in r²SCAN with a U was up to 1.5 eV too narrow. We have tested no fluoride, whose gap may be several eV too narrow.", "r²SCAN+U can choose the wrong magnetic order, or give one to a crystal that really has none."], "caution": "Some of these results are doubtful; see the notes after them.", "structure": {"cell": {"a": 3.854, "b": 5.616, "c": 10.031}, "sites": [["Ag", "4i", 0, 0, 0.3532], ["Cr", "2a", 0, 0, 0], ["F", "2b", 0, 0.5, 0.5], ["F", "8l", 0, 0.2393, 0.1342]], "relaxed_in": "r²SCAN+U (U = 1 eV on Cr)", "starting_structure": "a calculated one from the Alexandria database"}, "values": {"conductivity_W_per_m_K": null}, "ground_state": {"method": "r²SCAN+U", "program": "dft", "energy_above_hull_meV_per_atom": 0, "magnetic_order": "antiferromagnetic"}, "notes_on_the_results": {"notes": ["The conductivity isn't settled, since at 300 K the calculated widths of its phonons are on average 10.6% of their frequencies, and we trust this perturbation theory only up to 8%. The fitted force constants give no imaginary phonon.", "The solution itself came to 1.67 W/(m K), as a mean over directions. That and the figures below may be far off, and count as no values. In our tests, crystals that were too anharmonic mostly came out at 0.4 to 0.9 times their measured conductivities, but CuI at 4 times. The force constants were fitted to the forces in 68 randomly displaced supercells, without the long-range forces of Born charges, which couldn't be calculated.", "By direction, the solution came to 2.44 W/(m K) along a, 1.46 along b and 1.10 along c.", "The forces are those of the antiferromagnetic state that was calculated, at 0 K. Its spins then have less symmetry than the crystal, so the fit averages the force constants over their domains, and misses the harmonic forces by 2.7%. Heat that the spins carry is left out, and so is their scattering of phonons. That scattering would lower the lattice's part, above all where the spins are disordered. In our test at 300 K, MnF₂, MnO and MnTe, and NiO and Fe₂O₃ with a U, came out at 0.7 to 1.4 times their measured conductivities, but Cr₂O₃ at 3.4 times.", "The heat capacity is 2.65 MJ/(m³ K). In displacements as large as classical thermal motion's, the cubic forces are 21% of the harmonic ones. The strongest bonds set that figure, which says little of a loosely held atom. Over all the modes, most of which carry little heat, the phonons' widths are on average 10.6% of their frequencies. Four-phonon collisions make 23% of the scattering of those that carry the heat.", "Half of the heat is carried by phonons below 62 cm⁻¹, and nine tenths below 401, in a spectrum that reaches 620. Half is carried by free paths of over 1.7 nm, in modes that hold 5.5% of the heat capacity. Half is carried by phonons that are faster than 2.1 km/s, and half by those that live longer than 1.1 ps. These medians follow whichever modes still carry the heat, so more scattering can raise them. Those figures are of the mean over directions. In the worst one, half of the heat is carried by modes that hold 0.92% of the heat capacity, and the carriers' velocities have a median component that way of 1.4 km/s, and their lifetimes a median of 1.8 ps. In the best, those are 3.1%, 2.4 km/s and 0.47 ps.", "By frequency, in steps of 100 cm⁻¹ from zero, the shares of the heat are 63, 13, 7, 7, 3 and 6%, with 1% above 600. By branch, counted from the lowest at each wavevector, the first 6 carry 18, 16, 19, 2, 2 and 4%, and the other 18 together 38%.", "These are the 8 modes with the largest shares of the heat on this mesh of 1,350 wavevectors, each with its number of equivalent wavevectors, its frequency, speed and lifetime, and their joint share: branch 3 at q = (1/15, 0, 1/5), ×4, 38 cm⁻¹, 4.8 km/s, 9.2 ps, 3.0%; branch 3 at q = (1/15, 0, 0), ×2, 34 cm⁻¹, 5.5 km/s, 10 ps, 2.2%; branch 3 at q = (1/15, 1/9, 1/5), ×8, 45 cm⁻¹, 4.4 km/s, 3.8 ps, 1.9%; branch 2 at q = (0, 0, 1/5), ×2, 12 cm⁻¹, 1.7 km/s, 67 ps, 1.8%; branch 3 at q = (0, 1/9, 0), ×2, 28 cm⁻¹, 4.0 km/s, 12 ps, 1.7%; branch 3 at q = (1/15, 1/9, 0), ×4, 42 cm⁻¹, 4.9 km/s, 4.0 ps, 1.3%; branch 1 at q = (1/15, 0, 0), ×2, 9 cm⁻¹, 1.6 km/s, 67 ps, 1.3%; branch 3 at q = (0, 1/9, 1/5), ×4, 34 cm⁻¹, 3.4 km/s, 7.2 ps, 1.2%. The modes nearest Γ also stand for the longer waves that the mesh misses, so their shares, and those of the lowest frequencies, depend on the mesh. The four-phonon rates are sampled at random, so the lifetime and share of a mode that is scattered mostly that way can be far off.", "It would be 29% higher without four-phonon scattering, the same with one isotope of each element, and 1% lower by relaxation times, which treat every collision as resisting the flow. Tunnelling between modes gives 24% of it, or 0.40 W/(m K), which is left out of the shares of the heat above. Our own correction for the longest sound waves, which phono3py's mesh samples poorly, gives 7% of the conductivity. In grains of 100 nm, whose walls scatter every phonon, it is 1.54 W/(m K), or 92% as much. That includes 0.40 W/(m K) of tunnelling, which was calculated again with the walls' scattering added to the modes' widths. Of the heat in those grains, tunnelling aside, half is carried below 73 cm⁻¹ and nine tenths below 412, and the lowest three branches carry 49%. With tunnelling, the conductivity within such a grain is 2.26 W/(m K) along a, 1.35 along b and 1.00 along c. Tunnelling isn't calculated again for the mean values without four-phonon scattering and with one isotope of each element, but is held at 0.40 W/(m K).", "By the fitted force constants, the lowest optical mode at Γ is 75 cm⁻¹, moving the atoms mostly along a, with 91% of its kinetic energy on Ag; and the lowest mode of the waves that double the cell, at q = (1/2, 0, 1/2), is 17 cm⁻¹, with 50% of its kinetic energy on Ag and 50% on F (28% on F1 and 22% on F2). Under 40 cm⁻¹ the fit can be off by tens of cm⁻¹, and can hide a weak instability. A mode can be low because its atoms are heavy, so these shares needn't show which atom is held most loosely.", "At 300 K its phonons are strongly damped. Heat then also shifts their frequencies, which is left out, and can change the value by a third or more.", "A separate calculation of its harmonic spectrum, by frozen waves, found no imaginary mode at its own wavevectors.", "The remaining notes are on the crystal's structure and ground state.", "The crystal's relaxation began in space group C2/c with 16 atoms in the primitive cell, and ended within 0.03 Å of the higher symmetry of space group Immm."]}, "run_times": {"this_property": ["Drawing of randomly displaced supercells: 2 s on 4 vCPUs (AMD EPYC).", "r²SCAN+U single point, 72 runs (spin-polarised): from 14 s (48 atoms, 2×2×2 k-mesh) to 70 s (80 atoms, 12 k-points) on 16 vCPUs (AMD EPYC), summing to 40 min.", "PBEsol+U single point (16 atoms, 48 k-points, spin-polarised): 17 s on 4 vCPUs (AMD EPYC).", "PBEsol+U relaxation, 2 runs (16 atoms, spin-polarised): 23 s (200 k-points, 2 steps) and 25 s (48 k-points, 13 steps) on 16 vCPUs (AMD EPYC).", "PBEsol+U single point with band energies, 2 runs (16 atoms, 200 k-points, spin-polarised): 19 s (bands at 23 k-points) and 29 s (bands at 154 k-points) on 16 vCPUs (AMD EPYC).", "PBEsol+U DFPT permittivity and Born charges with their ground state (16 atoms, 108 k-points, further k-points of its own for the field's response, spin-polarised): 2.3 min on 16 vCPUs (AMD EPYC).", "phono3py and FourPhonon, phonon Boltzmann transport with three-phonon scattering and randomly sampled four-phonon processes, after a fit of force constants to given forces (8 atoms, 1,350 three-phonon q-points): 6.5 min on 16 vCPUs (AMD EPYC).", "Together these used 13 vCPU-hours."]}}